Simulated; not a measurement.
{"formula": "C24H46Cl2P2Pt", "space_group": "P-1", "property": "electric field gradients and quadrupole couplings", "method": {"name": "r²SCAN+rVV10", "program": "dft", "known_error": "In our tests on 74 crystals, 83 quadrupole couplings of various elements lay typically 10% from the measured ones, and within 25% four times in five, though small ones can be far off."}, "notes": ["The gradients are for atoms at rest. Vzz is the tensor's principal value of largest size. A coupling is the size of eQVzz/h, for the isotope's tabulated quadrupole moment Q (Stone, IAEA, INDC(NDS)-0833, 2021). A site's number counts its element's sites in the structure's order.", "Spin–orbit coupling is left out, which can move the gradients at and beside Pt. In our tests it moved some heavy elements' by next to nothing, and Bi's in Bi₂Se₃ by over half.", "Our tests had no ²H. Where water or a CH₃, NH₃ or NH₄ group turns, a measured coupling is an average, and can be far smaller.", "The remaining notes are on the crystal's structure and ground state.", "In a crystal of molecules, the gap in r²SCAN+rVV10 was typically 35 to 45% narrower than by G₀W₀ in our tests.", "With spin–orbit coupling a gap in r²SCAN+rVV10 is usually too narrow, so it needn't be nearer the real one than the gap without."], "caution": "Some of these results are doubtful; see the notes after them.", "values": {"sites": {"Pt": {"Vzz_1e21_V_per_m2": null}, "C1": {"Vzz_1e21_V_per_m2": -0.65, "asymmetry": 0.66}, "C2": {"Vzz_1e21_V_per_m2": -0.61, "asymmetry": 0.59}, "C3": {"Vzz_1e21_V_per_m2": 0.71, "asymmetry": 0.78}, "C4": {"Vzz_1e21_V_per_m2": -0.65, "asymmetry": 0.96}, "C5": {"Vzz_1e21_V_per_m2": 0.97, "asymmetry": 0.99}, "C6": {"Vzz_1e21_V_per_m2": 0.61, "asymmetry": 0.44}, "C7": {"Vzz_1e21_V_per_m2": -0.56, "asymmetry": 0.59}, "C8": {"Vzz_1e21_V_per_m2": -0.92, "asymmetry": 0.68}, "C9": {"Vzz_1e21_V_per_m2": 0.74, "asymmetry": 0.95}, "C10": {"Vzz_1e21_V_per_m2": 0.64, "asymmetry": 0.99}, "C11": {"Vzz_1e21_V_per_m2": 0.33, "asymmetry": 0.32}, "C12": {"Vzz_1e21_V_per_m2": 0.49, "asymmetry": 0.8}, "P": {"Vzz_1e21_V_per_m2": -5.56, "asymmetry": 0.23}, "H1": {"Vzz_1e21_V_per_m2": 2.74, "asymmetry": 0.03, "isotope": "2H", "quadrupole_coupling_size_MHz": 0.189, "highest_NQR_line_MHz": 0.144}, "H2": {"Vzz_1e21_V_per_m2": 2.74, "asymmetry": 0.02, "isotope": "2H", "quadrupole_coupling_size_MHz": 0.189, "highest_NQR_line_MHz": 0.143}, "H3": {"Vzz_1e21_V_per_m2": 2.84, "asymmetry": 0.02, "isotope": "2H", "quadrupole_coupling_size_MHz": 0.196, "highest_NQR_line_MHz": 0.148}, "H4": {"Vzz_1e21_V_per_m2": 2.68, "asymmetry": 0.03, "isotope": "2H", "quadrupole_coupling_size_MHz": 0.185, "highest_NQR_line_MHz": 0.14}, "H5": {"Vzz_1e21_V_per_m2": 2.68, "asymmetry": 0.03, "isotope": "2H", "quadrupole_coupling_size_MHz": 0.185, "highest_NQR_line_MHz": 0.14}, "H6": {"Vzz_1e21_V_per_m2": 2.7, "asymmetry": 0.03, "isotope": "2H", "quadrupole_coupling_size_MHz": 0.186, "highest_NQR_line_MHz": 0.141}, "H7": {"Vzz_1e21_V_per_m2": 2.73, "asymmetry": 0.04, "isotope": "2H", "quadrupole_coupling_size_MHz": 0.189, "highest_NQR_line_MHz": 0.143}, "H8": {"Vzz_1e21_V_per_m2": 2.67, "asymmetry": 0.02, "isotope": "2H", "quadrupole_coupling_size_MHz": 0.185, "highest_NQR_line_MHz": 0.14}, "H9": {"Vzz_1e21_V_per_m2": 2.76, "asymmetry": 0.02, "isotope": "2H", "quadrupole_coupling_size_MHz": 0.191, "highest_NQR_line_MHz": 0.144}, "H10": {"Vzz_1e21_V_per_m2": 2.81, "asymmetry": 0.02, "isotope": "2H", "quadrupole_coupling_size_MHz": 0.194, "highest_NQR_line_MHz": 0.147}, "H11": {"Vzz_1e21_V_per_m2": 2.63, "asymmetry": 0.01, "isotope": "2H", "quadrupole_coupling_size_MHz": 0.182, "highest_NQR_line_MHz": 0.137}, "H12": {"Vzz_1e21_V_per_m2": 2.76, "asymmetry": 0.03, "isotope": "2H", "quadrupole_coupling_size_MHz": 0.191, "highest_NQR_line_MHz": 0.144}, "H13": {"Vzz_1e21_V_per_m2": 2.82, "asymmetry": 0.03, "isotope": "2H", "quadrupole_coupling_size_MHz": 0.195, "highest_NQR_line_MHz": 0.147}, "H14": {"Vzz_1e21_V_per_m2": 2.75, "asymmetry": 0.02, "isotope": "2H", "quadrupole_coupling_size_MHz": 0.19, "highest_NQR_line_MHz": 0.143}, "H15": {"Vzz_1e21_V_per_m2": 2.76, "asymmetry": 0.03, "isotope": "2H", "quadrupole_coupling_size_MHz": 0.19, "highest_NQR_line_MHz": 0.144}, "H16": {"Vzz_1e21_V_per_m2": 2.69, "asymmetry": 0.02, "isotope": "2H", "quadrupole_coupling_size_MHz": 0.186, "highest_NQR_line_MHz": 0.14}, "H17": {"Vzz_1e21_V_per_m2": 2.77, "asymmetry": 0.03, "isotope": "2H", "quadrupole_coupling_size_MHz": 0.192, "highest_NQR_line_MHz": 0.145}, "H18": {"Vzz_1e21_V_per_m2": 2.71, "asymmetry": 0.03, "isotope": "2H", "quadrupole_coupling_size_MHz": 0.187, "highest_NQR_line_MHz": 0.142}, "H19": {"Vzz_1e21_V_per_m2": 2.75, "asymmetry": 0.03, "isotope": "2H", "quadrupole_coupling_size_MHz": 0.19, "highest_NQR_line_MHz": 0.144}, "H20": {"Vzz_1e21_V_per_m2": 2.79, "asymmetry": 0.02, "isotope": "2H", "quadrupole_coupling_size_MHz": 0.193, "highest_NQR_line_MHz": 0.146}, "H21": {"Vzz_1e21_V_per_m2": 2.72, "asymmetry": 0.03, "isotope": "2H", "quadrupole_coupling_size_MHz": 0.188, "highest_NQR_line_MHz": 0.142}, "H22": {"Vzz_1e21_V_per_m2": 2.81, "asymmetry": 0.03, "isotope": "2H", "quadrupole_coupling_size_MHz": 0.194, "highest_NQR_line_MHz": 0.147}, "H23": {"Vzz_1e21_V_per_m2": 2.79, "asymmetry": 0.02, "isotope": "2H", "quadrupole_coupling_size_MHz": 0.193, "highest_NQR_line_MHz": 0.146}, "Cl": {"Vzz_1e21_V_per_m2": 22.5, "asymmetry": 0.16, "Vzz_axis": "towards a neighbouring Pt", "isotope": "35Cl", "quadrupole_coupling_size_MHz": 44.4, "highest_NQR_line_MHz": 22.3}}}, "structure": {"cell": {"a": 8.15, "b": 9.147, "c": 9.2, "alpha": 85.64, "beta": 65.56, "gamma": 87.02}, "sites": [["Pt", "1a", 0, 0, 0], ["C", "2i", 0.0086, 0.3428, 0.8024], ["C", "2i", 0.0193, 0.7876, 0.4273], ["C", "2i", 0.104, 0.2657, 0.6451], ["C", "2i", 0.0958, 0.5145, 0.2064], ["C", "2i", 0.1849, 0.8711, 0.3094], ["C", "2i", 0.2509, 0.6889, 0.8676], ["C", "2i", 0.257, 0.5275, 0.2494], ["C", "2i", 0.2956, 0.8028, 0.1479], ["C", "2i", 0.3384, 0.7821, 0.7105], ["C", "2i", 0.3853, 0.6529, 0.1602], ["C", "2i", 0.4089, 0.6803, 0.5727], ["C", "2i", 0.4881, 0.8767, 0.7085], ["P", "2i", 0.1423, 0.7896, 0.0493], ["H", "2i", 0.0017, 0.4365, 0.2937], ["H", "2i", 0.0602, 0.1404, 0.4771], ["H", "2i", 0.0613, 0.6949, 0.4867], ["H", "2i", 0.1113, 0.3667, 0.8446], ["H", "2i", 0.1428, 0.9813, 0.2821], ["H", "2i", 0.1417, 0.4633, 0.0919], ["H", "2i", 0.1416, 0.6266, 0.8639], ["H", "2i", 0.1815, 0.1722, 0.6683], ["H", "2i", 0.2025, 0.3402, 0.5574], ["H", "2i", 0.2088, 0.5373, 0.378], ["H", "2i", 0.2329, 0.8551, 0.6981], ["H", "2i", 0.2758, 0.8849, 0.3675], ["H", "2i", 0.3, 0.6185, 0.5683], ["H", "2i", 0.3332, 0.4234, 0.2257], ["H", "2i", 0.3492, 0.6086, 0.8802], ["H", "2i", 0.4018, 0.8794, 0.076], ["H", "2i", 0.4087, 0.1898, 0.2682], ["H", "2i", 0.4358, 0.9589, 0.7979], ["H", "2i", 0.4739, 0.6226, 0.0391], ["H", "2i", 0.4759, 0.7414, 0.4576], ["H", "2i", 0.4761, 0.6674, 0.2184], ["H", "2i", 0.445, 0.0655, 0.4087], ["H", "2i", 0.5069, 0.6007, 0.587], ["Cl", "2i", 0.2073, 0.1526, 0.0214]], "relaxed_in": "r²SCAN+rVV10", "starting_structure": "a measured one from the Crystallography Open Database"}, "ground_state": {"method": "r²SCAN+rVV10", "program": "dft", "energy_above_hull_meV_per_atom": 54, "magnetic_order": "none"}, "notes_on_the_results": {"notes": ["In 10²¹ V/m², Vzz comes out as −38.5 (asymmetry 0.09) at Pt. That isn't given as a value, since it's what is left of large parts that cancel, on which our codes have disagreed.", "By Löwdin's projections, Cl's p orbital along the axis of Vzz holds 1.60 electrons, and the two across it 1.96 each on average. These counts move charge from anions to cations, so they compare only between sites with like neighbours, and to about 0.03 electron. In our tests such counts followed large changes of a gradient, but not always those of about 10%.", "Where the asymmetry is near 1, Vzz's sign and axis say little."]}, "run_times": {"this_property": ["r²SCAN+rVV10 single point with electric field gradients (75 atoms, 64 k-points): 26 s on 16 vCPUs (AMD EPYC).", "r²SCAN+rVV10 single point (75 atoms, 64 k-points): 40 s on 16 vCPUs (AMD EPYC).", "Together these used 18 vCPU-minutes."]}}